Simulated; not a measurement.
{"formula": "AgP3S6", "space_group": "P2/c", "property": "effective masses", "method": {"name": "r²SCAN+rVV10 without spin–orbit coupling or phonons, as the bare bands' conductivity masses, averaged over each edge's carriers at 300 K", "program": "The DFT code and BoltzTraP2 26.3.1", "known_error": "In our tests against HSE06 with spin–orbit coupling, r²SCAN's mean masses were 8% off for the electrons of 12 semiconductors and 13% off for the holes of nine, which were mostly too light."}, "notes": ["A carrier's mass is the harmonic mean over directions.", "The distance to the next band is the least at one k-point, among the states within 0.1 eV of the edge.", "Coordinates of k are in the reciprocal axes of the conventional cell.", "The remaining notes are on the crystal's structure and ground state.", "r²SCAN+rVV10 puts Cu's and Ag's filled d levels too high, so such a compound's gap is typically 0.6 to 1.1 eV too narrow, and can close."], "caution": "Some of these results are doubtful; see the notes after them.", "structure": {"cell": {"a": 6.692, "b": 11.42, "c": 5.857, "beta": 104.94}, "sites": [["Ag", "2e", 0, 0.0472, 0.25], ["P", "2e", 0, 0.3805, 0.25], ["P", "4g", 0.1715, 0.2434, 0.7979], ["S", "4g", 0.2248, 0.2543, 0.4593], ["S", "4g", 0.2437, 0.3915, -0.0103], ["S", "4g", 0.2934, 0.0968, 0.9528]], "relaxed_in": "r²SCAN+rVV10", "starting_structure": "a calculated one from the Open Quantum Materials Database"}, "values": {"electron_mass_mₑ": 1.3, "electron_masses_by_direction_mₑ": {"along b": 0.96, "at 15° from the normal to the ab plane": 1.1, "at 15° from a": 2.6}, "electron_density_of_states_mass_mₑ": 2.6, "effective_density_of_conduction_states_at_300_K_per_cm3": 1.1e+20, "conduction_bottom_at": "near k = (0.07, 0, −0.24)", "distance_to_the_next_conduction_band_eV": 0.01, "hole_mass_mₑ": 1.3, "hole_masses_by_direction_mₑ": {"at 15° from a": 3.9, "across that direction": 1.0}, "hole_density_of_states_mass_mₑ": 2.3, "effective_density_of_valence_states_at_300_K_per_cm3": 8.5e+19, "valence_top_at": "near k = (0.3, 0, −0.36)", "distance_to_the_next_valence_band_eV": 0.0}, "ground_state": {"method": "r²SCAN+rVV10", "program": "dft", "energy_above_hull_meV_per_atom": 44, "magnetic_order": "none"}, "notes_on_the_results": {"notes": ["The conduction band comes within 0.02 eV of its bottom at a point near k = (0.3, 0, −0.36) too.", "HSE06 puts the valence top at zone-boundary point k = (0.5, 0, 0), so the holes' masses may differ from these."]}, "run_times": {"this_property": ["r²SCAN+rVV10 single point with band energies, 6 runs (20 atoms, 24 k-points): from 7 s (bands at 44 k-points) to 27 s (bands at 320 k-points) on 16 vCPUs (AMD EPYC), summing to 1.8 min.", "r²SCAN+rVV10 single point with band energies (20 atoms, 24 k-points, bands at 2 k-points): 13 s on 4 vCPUs (AMD EPYC).", "BoltzTraP2, band interpolation and Boltzmann transport (20 atoms, 7 bands, 578 irreducible k-points): 12 s on 4 vCPUs (Intel Xeon).", "Together these used 30 vCPU-minutes."]}}